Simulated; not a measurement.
{"material": "amorphous SiO₂/largely crystalline HfO₂ with an oxide layer of Li, at 10.9×10¹⁴ cations/cm²", "family": "thinner and thicker dipole layers between amorphous silica and largely crystalline hafnia", "design": {"dopant": "Li", "codopant": null, "share": 50, "cations": 12}, "added_cations_1e14_per_cm2": {"Li": 10.88}, "method": "Learned potentials made this structure. NEP89 quenched the two films, and PET-MAD relaxed them, and then, with every mass set to 25 u, melted the middle of the stack at 5000 K, held it at 3200 K for 4.5 ps, cooled it to 1400 K in 9 ps and then to 100 K, and relaxed it. r²SCAN at 500 eV (PAW, Γ point, dipole correction) then relaxed it for up to 12 steps, towards 0.12 eV/Å. Atoms tagged 0 stayed where the potentials put them, and those tagged 2 moved as one body. The undoped stacks' and crystalline oxides' values were calculated beforehand in the DFT code, with the same PAW files. A threshold shift is the vacuum step of a blank, which is the same stack with a layer of HfO₂, less this stack's. The blank's layer has as many cations as this one. What HSE06 adds to the blank is taken from a blank with eight. No cell was tested for whether bonds still join the silica to the hafnia.", "check_against_measurements": "At this dose the method failed its check. With La, Al and Y, mean shifts from the blank were 0.37 V off, where predicting no shift gives 0.29, though the three came out in the measured order. From the stack with no layer, which wasn't the check's zero, they were 0.20 V off. The measured values were interpolated or scaled from other doses, and the other elements and quantities are unchecked at this one. No measured shift was compared for Li.", "limits": "There is no silicon channel, gate metal or fixed charge, and the layer was put at the interface by hand. The potentials have no explicit long-range electrostatics. PET-MAD's energies favour large dipoles more than r²SCAN's do, so it probably exaggerates differences between layers. The slab's free faces can set its gap. The melt's height is fixed by an assumed volume for each oxide, which the added thickness mostly repeats.", "note": "This is one small glass. Its step scatters from glass to glass by 0.6 to 1.2 V, depending on the layer, so only the mean of many is a prediction. A state's shares are as the DFT code divides it among the atoms, and another division would give other shares.", "zero_of_the_shifts": "The blank only adds HfO₂ to HfO₂, which should shift nothing, yet its vacuum step lies 0.41 ± 0.05 V from that of the stack with no layer, for an unknown cause. So the zero of these shifts is unsure by about that much, and those from the blank were mostly more negative than the measured ones.", "threshold_shift_of_all_cells_V": {"mean": -1.073, "standard_error": 0.085, "cells": 125, "mean_from_the_stack_with_no_layer": -0.671}, "r2SCAN": {"vacuum_step_hafnia_less_silica_eV": -1.034, "slab_gap_eV": 3.881, "highest_filled_state_shares": {"O": 0.92, "Si": 0.04, "Hf": 0.0, "Li": 0.04}, "lowest_empty_state_shares": {"O": 0.46, "Si": 0.0, "Hf": 0.54, "Li": 0.0}, "threshold_shift_V": -0.324, "largest_force_left_eV_per_angstrom": 0.096, "dopants": {"Li": {"effective_coordination_number": 2.98, "oxygen_bond_angstrom": 1.967, "share_of_its_oxygens_on_Si": 0.74, "share_of_its_oxygens_on_Hf": 0.52}}, "Si_O_Si_bridges": 38, "oxygens_on_one_Si": 20, "O_O_bonds": 0}, "structure_from_the_learned_potentials": {"cell_angstrom": [10.5, 10.5, 28.0], "elements": "O Si O Si O O O Si Si Si Si O O O O O O O Si O O O O O O O O Si Si O O O Si Si Si Si O O O O O Si O Si Si O O Si O O O Si Si Si O O Si O O O O O O O O O O Si Si O O Si O O O O Hf O Hf O Hf O O O O O O O Hf O O O O Hf O Hf Hf Hf Hf Hf O O O O O O O O Hf Hf O O O O O O O O Hf Hf O O Hf O Hf O O Hf O Hf O Hf O O Hf O Hf O Hf Hf O Hf O O Li Li O O Li Li O Li Li O Li Li Li Li Li O O Li", "tags": "111000110111011110001100110111010010110011110001111000000001000001000001122112111111121221121221221122221211112111222112122222222112112122121122111111111111111111", "positions_angstrom": [[8.81, 5.042, 12.368], [4.34, 3.021, 14.964], [6.215, 3.057, 9.304], [8.991, 2.382, 6.402], [5.299, 9.043, 7.301], [9.316, 6.219, 5.316], [1.872, 5.725, 14.126], [10.488, 9.483, 13.917], [4.609, 7.704, 7.884], [8.498, 5.302, 14.008], [5.986, 0.7, 14.869], [4.933, 9.6, 11.27], [9.418, 9.768, 7.663], [0.929, 8.168, 14.155], [7.024, 5.552, 9.782], [2.321, 9.589, 10.136], [4.424, 5.037, 9.615], [3.86, 3.095, 8.189], [1.38, 1.75, 6.76], [6.755, 5.609, 5.308], [3.282, 7.858, 11.842], [4.408, 7.804, 9.457], [10.026, 8.776, 5.314], [5.055, 3.831, 6.049], [5.982, 4.269, 11.709], [7.771, 1.413, 10.523], [8.08, 2.36, 7.755], [3.701, 8.768, 10.562], [10.148, 5.303, 11.47], [0.129, 6.87, 11.738], [10.437, 7.407, 7.513], [0.736, 0.361, 14.23], [5.292, 5.45, 5.982], [2.692, 6.386, 6.332], [2.527, 0.665, 9.518], [8.342, 5.941, 8.941], [9.738, 6.167, 14.693], [9.638, 5.402, 9.827], [0.071, 2.704, 6.674], [8.96, 0.892, 5.697], [1.849, 4.338, 9.59], [0.761, 6.687, 14.802], [0.734, 4.276, 11.942], [9.749, 8.262, 11.431], [9.948, 10.167, 6.165], [8.339, 5.241, 7.5], [8.464, 3.611, 5.482], [7.245, 1.792, 9.073], [8.204, 8.027, 11.709], [10.338, 9.507, 12.294], [6.142, 9.881, 13.922], [4.161, 2.634, 6.667], [5.199, 0.071, 7.816], [8.218, 5.172, 5.882], [0.951, 0.298, 6.162], [2.693, 2.35, 5.995], [10.4, 7.28, 5.882], [2.547, 5.174, 7.426], [3.906, 0.121, 8.794], [10.228, 8.678, 9.928], [8.208, 7.57, 8.782], [5.4, 6.366, 7.348], [3.919, 6.022, 5.298], [6.625, 0.3, 8.523], [1.715, 1.569, 8.324], [2.367, 1.511, 10.84], [4.995, 1.237, 6.69], [9.597, 8.398, 8.513], [3.162, 4.442, 8.753], [3.12, 7.67, 7.226], [1.366, 6.71, 5.481], [5.85, 4.423, 10.129], [6.752, 1.564, 17.794], [1.668, 9.766, 22.697], [1.669, 6.268, 22.702], [0.653, 9.784, 19.094], [2.421, 4.504, 19.018], [1.666, 2.766, 22.698], [4.45, 8.934, 13.231], [7.65, 4.153, 17.419], [4.731, 1.186, 17.984], [9.878, 7.676, 17.494], [4.969, 2.97, 19.028], [2.914, 4.613, 17.154], [6.819, 8.355, 17.045], [4.073, 4.519, 20.688], [5.254, 6.078, 16.658], [9.323, 4.524, 20.687], [2.819, 8.017, 22.273], [3.365, 7.836, 17.491], [1.298, 9.828, 16.676], [9.326, 8.016, 20.688], [1.209, 2.914, 18.992], [2.815, 1.017, 22.27], [6.594, 1.019, 20.885], [3.458, 6.15, 15.71], [0.233, 9.766, 21.168], [5.484, 6.268, 21.172], [1.278, 8.062, 17.979], [5.224, 7.848, 18.111], [9.32, 1.023, 20.685], [1.348, 4.519, 20.883], [9.359, 9.77, 22.636], [9.357, 2.771, 22.638], [5.541, 6.117, 19.094], [9.361, 6.268, 22.644], [4.992, 2.999, 16.468], [9.071, 9.14, 14.642], [0.707, 1.055, 18.008], [8.515, 2.577, 16.33], [6.598, 4.52, 20.882], [7.192, 6.216, 13.871], [0.045, 2.114, 16.372], [1.454, 6.807, 16.26], [4.069, 1.018, 20.688], [6.92, 6.268, 22.701], [4.11, 9.769, 22.646], [1.33, 6.18, 19.042], [8.022, 0.797, 18.974], [8.065, 1.019, 22.27], [2.719, 1.28, 17.472], [4.11, 6.266, 22.641], [8.069, 8.017, 22.272], [1.353, 8.018, 20.882], [2.816, 4.516, 22.272], [6.917, 2.77, 22.699], [6.6, 8.017, 20.884], [5.48, 2.769, 21.172], [6.919, 9.767, 22.698], [8.637, 8.785, 16.579], [7.463, 1.164, 15.354], [5.481, 9.767, 21.173], [9.186, 2.278, 18.5], [5.383, 9.887, 18.927], [0.23, 2.769, 21.169], [4.804, 0.365, 16.029], [8.067, 4.519, 22.271], [1.344, 1.018, 20.881], [2.402, 0.462, 15.411], [0.232, 6.269, 21.172], [9.064, 10.412, 17.591], [5.756, 4.466, 17.724], [4.075, 8.024, 20.691], [4.107, 2.768, 22.64], [7.63, 8.233, 13.558], [1.472, 3.077, 10.765], [8.473, 3.875, 14.785], [3.182, 10.258, 13.738], [7.34, 6.222, 11.783], [0.614, 5.033, 8.52], [5.315, 2.015, 14.083], [5.629, 5.164, 13.381], [1.692, 3.274, 16.311], [4.254, 4.55, 14.482], [1.896, 4.026, 13.375], [1.836, 0.305, 12.22], [6.784, 10.153, 10.772], [7.059, 2.65, 11.866], [2.007, 6.687, 12.382], [4.221, 7.481, 14.496], [2.785, 2.452, 14.934], [8.825, 4.142, 18.903]]}, "structure_after_r2SCAN": {"cell_angstrom": [10.5, 10.5, 28.0], "elements": "O Si O Si O O O Si Si Si Si O O O O O O O Si O O O O O O O O Si Si O O O Si Si Si Si O O O O O Si O Si Si O O Si O O O Si Si Si O O Si O O O O O O O O O O Si Si O O Si O O O O Hf O Hf O Hf O O O O O O O Hf O O O O Hf O Hf Hf Hf Hf Hf O O O O O O O O Hf Hf O O O O O O O O Hf Hf O O Hf O Hf O O Hf O Hf O Hf O O Hf O Hf O Hf Hf O Hf O O Li Li O O Li Li O Li Li O Li Li Li Li Li O O Li", "tags": "111000110111011110001100110111010010110011110001111000000001000001000001122112111111121221121221221122221211112111222112122222222112112122121122111111111111111111", "positions_angstrom": [[8.728, 5.169, 12.384], [4.1, 3.346, 15.012], [6.218, 3.052, 9.289], [8.991, 2.382, 6.402], [5.299, 9.043, 7.301], [9.316, 6.219, 5.316], [1.656, 6.008, 14.205], [10.255, 9.749, 13.908], [4.609, 7.704, 7.884], [8.298, 5.49, 13.986], [5.705, 0.989, 14.924], [4.881, 9.655, 11.283], [9.418, 9.768, 7.663], [0.652, 8.446, 14.281], [7.024, 5.548, 9.784], [2.3, 9.623, 10.126], [4.435, 5.048, 9.587], [3.86, 3.095, 8.189], [1.38, 1.75, 6.76], [6.755, 5.609, 5.308], [3.217, 7.936, 11.879], [4.39, 7.826, 9.464], [10.026, 8.776, 5.314], [5.055, 3.831, 6.049], [5.936, 4.233, 11.693], [7.78, 1.414, 10.519], [8.08, 2.36, 7.755], [3.674, 8.794, 10.569], [10.083, 5.432, 11.518], [0.021, 7.009, 11.797], [10.437, 7.407, 7.513], [0.476, 0.636, 14.255], [5.292, 5.45, 5.982], [2.692, 6.386, 6.332], [2.533, 0.691, 9.515], [8.342, 5.941, 8.941], [9.51, 6.364, 14.686], [9.64, 5.463, 9.856], [0.071, 2.704, 6.674], [8.96, 0.892, 5.697], [1.863, 4.337, 9.61], [0.503, 6.942, 14.865], [0.716, 4.455, 11.99], [9.69, 8.41, 11.426], [9.948, 10.167, 6.165], [8.339, 5.241, 7.5], [8.464, 3.611, 5.482], [7.248, 1.785, 9.068], [8.124, 8.228, 11.654], [10.263, 9.684, 12.27], [5.862, 10.193, 13.957], [4.161, 2.634, 6.667], [5.199, 0.071, 7.816], [8.218, 5.172, 5.882], [0.951, 0.298, 6.162], [2.693, 2.35, 5.995], [10.4, 7.28, 5.882], [2.547, 5.174, 7.426], [3.906, 0.121, 8.794], [10.219, 8.729, 9.921], [8.208, 7.57, 8.782], [5.4, 6.366, 7.348], [3.919, 6.022, 5.298], [6.625, 0.3, 8.523], [1.715, 1.569, 8.324], [2.388, 1.559, 10.828], [4.995, 1.237, 6.69], [9.597, 8.398, 8.513], [3.162, 4.442, 8.753], [3.12, 7.67, 7.226], [1.366, 6.71, 5.481], [5.844, 4.413, 10.117], [6.45, 1.855, 17.798], [1.304, 10.133, 22.765], [1.305, 6.636, 22.769], [0.322, 10.13, 19.146], [2.053, 4.924, 19.107], [1.302, 3.133, 22.765], [4.227, 9.21, 13.26], [7.25, 4.486, 17.447], [4.429, 1.547, 18.025], [9.549, 8.186, 17.335], [4.726, 3.29, 19.11], [2.808, 4.993, 17.324], [6.529, 8.812, 17.093], [3.709, 4.886, 20.756], [4.999, 6.499, 16.705], [8.958, 4.891, 20.754], [2.455, 8.384, 22.341], [3.036, 8.183, 17.575], [1.083, 10.198, 16.73], [8.962, 8.383, 20.756], [0.923, 3.287, 19.018], [2.451, 1.384, 22.338], [6.23, 1.386, 20.952], [3.192, 6.492, 15.766], [-0.131, 10.134, 21.236], [5.12, 6.635, 21.24], [0.93, 8.439, 17.97], [4.919, 8.216, 18.126], [8.955, 1.39, 20.753], [0.984, 4.886, 20.951], [8.995, 10.138, 22.704], [8.993, 3.138, 22.705], [5.191, 6.497, 19.156], [8.997, 6.635, 22.711], [4.687, 3.309, 16.537], [8.787, 9.46, 14.543], [0.435, 1.39, 18.033], [8.17, 2.881, 16.43], [6.234, 4.887, 20.95], [7.001, 6.399, 13.735], [-0.292, 2.469, 16.474], [1.16, 7.045, 16.345], [3.705, 1.385, 20.755], [6.556, 6.635, 22.768], [3.746, 10.136, 22.713], [0.912, 6.56, 19.092], [7.715, 1.187, 19.041], [7.701, 1.386, 22.337], [2.42, 1.696, 17.458], [3.746, 6.633, 22.709], [7.705, 8.384, 22.34], [0.989, 8.385, 20.949], [2.451, 4.883, 22.339], [6.553, 3.137, 22.766], [6.236, 8.384, 20.951], [5.116, 3.136, 21.239], [6.555, 10.134, 22.766], [8.283, 9.335, 16.509], [7.198, 1.368, 15.443], [5.117, 10.134, 21.24], [8.796, 2.716, 18.609], [5.015, 10.244, 18.989], [-0.134, 3.136, 21.236], [4.49, 0.674, 16.055], [7.703, 4.886, 22.339], [0.98, 1.385, 20.949], [2.169, 0.769, 15.389], [-0.132, 6.636, 21.24], [8.807, 10.874, 17.633], [5.37, 4.847, 17.781], [3.711, 8.391, 20.758], [3.743, 3.135, 22.708], [7.501, 8.368, 13.486], [1.564, 3.185, 10.908], [8.159, 4.107, 14.817], [2.924, 10.534, 13.696], [7.257, 6.404, 11.718], [0.594, 4.99, 8.57], [5.086, 2.338, 14.16], [5.513, 5.181, 13.304], [1.636, 3.479, 16.563], [4.065, 4.88, 14.535], [1.628, 4.215, 13.607], [1.664, 0.423, 12.152], [6.823, 10.099, 10.792], [7.029, 2.639, 11.822], [1.932, 6.729, 12.394], [3.883, 7.913, 14.648], [2.538, 2.787, 14.947], [8.425, 4.57, 18.946]]}, "run_times": ["melt and quench of 2 cells with the learned potential PET-MAD, 64 runs (162 atoms): 2,382 to 5,534 s each on 4 vCPUs (AMD EPYC, Intel Xeon).", "r²SCAN relaxation, 125 runs (162 atoms): 84 to 815 s each on 16 vCPUs (AMD EPYC, Intel Xeon).", "HSE06 single point, 4 runs (162 atoms): 413 to 590 s each on 16 vCPUs (AMD EPYC)."]}